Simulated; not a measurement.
{"formula": "Sc2OsRh", "space_group": "Fm-3m", "property": "plasma frequency and Fermi velocity", "method": {"name": "r²SCAN", "program": "The DFT code and BoltzTraP2 26.3.1", "known_error": "In our tests on 28 metals, its plasma frequencies missed the measured ones by 13% in the median and were mostly too high, most of all in the magnets Fe and FeSn, at 1.7 and 2.6 times the measured."}, "notes": ["BoltzTraP2 interpolated the bands from 256 irreducible k-points. The sums over the Fermi surface are at 300 K, without spin–orbit coupling. The plasma frequency is Drude's, unscreened. All electrons are taken to have one mean free path λ, which isn't calculated. Correlations that make electrons heavier are left out."], "caution": "The crystal's structure or ground state is in some doubt; see the notes after the results.", "values": {"plasma_frequency_eV": 6.77, "rms_fermi_velocity_1e5_m_per_s": 7.84, "resistivity_times_mean_free_path_1e-16_ohm_m2": 8.74}, "structure": {"cell": {"a": 6.408}, "sites": [["Sc", "8c", 0.25, 0.25, 0.25], ["Os", "4a", 0, 0, 0], ["Rh", "4b", 0.5, 0.5, 0.5]], "relaxed_in": "r²SCAN", "starting_structure": "a calculated one from the Materials Project"}, "ground_state": {"method": "r²SCAN", "program": "dft", "energy_above_hull_meV_per_atom": 22, "magnetic_order": "none"}, "notes_on_the_results": {"notes": ["On their own k-mesh, these sums have 0.47 states per eV and atom at the Fermi level.", "The remaining notes are on the crystal's structure and ground state.", "Another structure of this formula, one from Alexandria in space group P4/mmm, lies 13 meV per atom below the crystal."]}, "run_times": {"this_property": ["r²SCAN single point with band energies, 5 runs (4 atoms, 9×9×9 k-mesh): from 3 s (bands at 47 k-points) to 6 s (bands at 320 k-points) on 4 vCPUs (AMD EPYC), summing to 22 s.", "BoltzTraP2, band interpolation and Boltzmann transport, 3 runs (4 atoms, 3 bands): from 7 s (120 irreducible k-points) to 10 s (47 irreducible k-points) on 4 vCPUs (AMD EPYC), summing to 26 s.", "Together these used 3.2 vCPU-minutes."]}}